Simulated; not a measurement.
{"formula": "Cr2RhTe4", "space_group": "Fdd2", "property": "orbital make-up of the electronic states", "method": {"name": "r²SCAN, with Löwdin's projections of the states", "program": "our DFT code", "known_error": "In our tests on 61 crystals, our DFT code and VASP agreed within 0.05 eV on a centre and 1 point on a share nine times in ten, but another choice of orbitals often changes a share by 10 to 60% of itself, and typically moves a centre by 0.1 eV, or by 0.3 for an early metal's d and 0.7 for a metal's p."}, "notes": ["Our DFT code projects the states on free atoms' orbitals, made orthogonal by Löwdin's method, and our own script averages over energy, so counts and shares are approximate.", "A shell's centre is the mean energy of the middle 80% of its filled states, over all its element's atoms, and its marks are the means around their 10% and 90% points. Its count includes its share of the bonds, so a formally empty shell has one too.", "Energies are from the Fermi level, and states are counted down to −12 eV, or −17 for Cr 3d, Te 5s and Te 5p. A shell may have gaps between its marks, so its centre is a mean and needn't be a level. Weight in a distant band can pull a mark far out, and the centre too.", "Densities of states are of both spins, and are converged to about 5%, except beside narrow peaks and in dips. Those at the Fermi level are averaged over about 0.1 eV, so beside a steep edge they take in its tail.", "The rest of the states lies in shells that aren't named, such as most elements' outer s, or in no orbital, as between the atoms. Most metals' empty p shells aren't projected on, so their neighbours' counts and shares take in part of that weight.", "These states are calculated without spin–orbit coupling, which would split Te 5p.", "The remaining notes are on the crystal's structure and ground state.", "r²SCAN can give a metal moments that are too large, or that the real one lacks, and can choose the wrong order."], "values": {"filled_shells": {"Cr 3d": {"electrons_per_atom": 4.9, "centre_eV": -2.37, "lower_mark_eV": -4.4, "upper_mark_eV": -1.0}, "Rh 4d": {"electrons_per_atom": 8.4, "centre_eV": -2.91, "lower_mark_eV": -4.9, "upper_mark_eV": -1.3}, "Te 5s": {"electrons_per_atom": 1.8, "centre_eV": -11.87, "lower_mark_eV": -12.7, "upper_mark_eV": -9.0}, "Te 5p": {"electrons_per_atom": 4.3, "centre_eV": -3.57, "lower_mark_eV": -5.6, "upper_mark_eV": -1.2}}, "states_at_the_fermi_level_per_eV_per_atom": 0.34, "mean_states_per_eV_per_atom_in_ranges_from_the_fermi_level": {"−1.5 to 0 eV": 0.53, "−0.3 to 0 eV": 0.33, "0 to 0.3 eV": 0.51, "0 to 1.5 eV": 0.53}, "shares_at_the_fermi_level_percent": {"Cr 3d": 40, "Te 5p": 40, "Rh 4d": 10, "Te 5s": 6, "the rest": 4}, "states_at_the_fermi_level_per_eV_per_atom_of_its_element": {"Cr 3d": 0.48, "Rh 4d": 0.25, "Te 5s": 0.039, "Te 5p": 0.24}}, "structure": {"cell": {"a": 11.908, "b": 13.962, "c": 8.101}, "sites": [["Cr", "16b", 0.011, 0.243, 0], ["Rh", "8a", 0, 0, 0.2318], ["Te", "16b", 0.1198, 0.0869, 0.4951], ["Te", "16b", 0.1206, 0.3294, 0.2566]], "relaxed_in": "r²SCAN", "starting_structure": "a calculated one from the Alexandria database"}, "ground_state": {"method": "r²SCAN", "program": "our DFT code", "energy_above_hull_meV_per_atom": 57, "magnetic_order": "ferromagnetic"}, "notes_on_the_results": {"notes": ["Within 1.5 eV of the Fermi level the density of states, per eV and atom and averaged over about 0.1 eV, is highest (0.93) at the lower end of that range. Within 1.5 eV of the Fermi level it is lowest (0.26) at −0.55 eV."]}, "run_times": {"this_property": ["Our DFT code, r²SCAN single point with density of states (14 atoms, 6×6×6 k-mesh, 11×11×11 k-mesh for the density of states, spin-polarised): 7.7 min on 16 vCPUs (Intel Xeon)."]}}